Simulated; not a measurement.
{"property": "hyperfine couplings of a paramagnetic defect, as ESR and ENDOR would see them", "host": "4H-SiC", "formula": "SiC", "defect": "vanadium (V, which isn't a vacancy) on a site of Si next to an interstitial F", "symbol": "V_Si–F_i", "charge": -1, "spin_S": "1/2", "lies_on": "the hexagonal site of Si", "method": "Every coupling is calculated by DFT, and not measured, in the plane-wave PAW program VASP 6.6.1 (a patched build), with the tensors as in Szász, Hornos, Marsman and Gali (Phys. Rev. B 88, 075202). Each is under its method's name: the screened hybrid HSE06; DD-PBE0, an unscreened hybrid with a share of 1/ε∞ = 0.151 of exact exchange (with ε∞ from r²SCAN in our DFT code); the meta-GGA r²SCAN; or the GGA PBEsol. With less exact exchange a trapped carrier tends to spread further. The cell has 160 sites, on r²SCAN's lattice from our DFT code, with the Γ point alone, a cutoff of 400 eV and the PAW files C, F, Si_GW and V_pv. The starting structure and the spin came from an earlier search over sites, shapes and spins, in r²SCAN and HSE06 in our DFT code. HSE06 relaxed it at that spin, aiming at forces under 0.05 eV/Å. Each method was then made self-consistent at that one structure and spin, from HSE06's orbitals. To show the one k-point's error, which is probably smaller in the hybrids, PBEsol was also run on a 2×2×2 Monkhorst–Pack mesh. The contact term includes VASP's perturbative term for the core's polarisation at C, F and V, which VASP finds with a GGA's potential in every method. It leaves out the frozen core's polarisation at Si. The calculation is scalar-relativistic, with no spin–orbit coupling, and so has no g shift and no orbital term. It has no vibrations either. Nuclear spins, moments and abundances are from EasySpin's table, after Stone (IAEA INDC(NDS)-0658 and 0650). For V the quadrupole moment is from Stone's later table (INDC(NDS)-0833).", "lab_check": "For transition-metal guests' own nuclei, the method missed its check against 28 measured couplings: HSE06's median error in a coupling's size was 39%, with 8 within 30%. DD-PBE0's was 39%, r²SCAN's 51% and PBEsol's 48%. Even the 16 d³ and d⁵ ions of V to Fe, which have little orbital moment, were all too small in size in HSE06, by 30 to 57%. The 5 d⁷ and d⁸ ions of Co, Ni and Cu, whose orbital term is left out, were all too large, by 15 to 216%. For nuclei other than transition-metal guests' own, the method passed its check against 73 measured couplings of 45 centres: HSE06's median error in a coupling's size was 7%, with 65 within 30%. DD-PBE0's was 7%, r²SCAN's 10% and PBEsol's 19%. HSE06's median error in 16 measured quadrupole couplings' sizes was 8%, and 58 of 71 centres had the point group of their source's model. Signs weren't checked, and many of the measured values were read from abstracts or from others' tables. Another 8 measured centres have no finished calculation.", "known_error": "In tests in HSE06 on a few centres, the largest coupling of the atom with the most spin changed by up to 7% in a cell twice as large (5 centres, in SiC, AlN, Si₃N₄ and HfO₂), by up to 3% with a higher cutoff and finer grids (9 centres), and by under 1% when relaxed further (10). In the first two of those tests, weaker couplings changed by up to 11% and 6%. All of those were at the Γ point. For five more centres in smaller cells of InGaZnO₄, In₂O₃ and ZnO, three of them at a mean-value point, the higher cutoff and finer grids changed none by over 4%. In narrower gaps the spin reaches further, and the errors are larger: for Se⁺ in Si, in PBEsol, 512 sites on a mesh changed the nearest Si's coupling by about 20%, and a weaker one by over a factor of two. Each PAW file was tested on a few small radicals or free ions, against all-electron X2C in PySCF in the same functional, with the coupling's operator by our own code. Each isotope below has VASP's error in a for the worst test with s-like spin, and for the worst with pure p or d spin, whose a comes from polarisation alone, where there was such a test. Those errors are percentages of the all-electron HSE06 value, and a positive one lies on the side away from zero. With p or d spin, much of r²SCAN's and PBEsol's difference from HSE06 in a is this error in the core's treatment, so b and the atoms' spins compare the functionals more fairly. The field gradients weren't tested in that way. Quadrupole couplings of B, Zn, Ga, Ge and In may be somewhat off. Searching 61 defects again, with three times the random moves, found a lower state at 7 of their 183 stable charges (4%).", "definitions": "Couplings are for H = S·A·I, with the state's whole spin S, and include the sign of the isotope's magnetic moment. The isotropic part a is the contact term. The axial part b is half of the dipolar principal value of largest size, so an axial tensor has a + 2b along its axis and a − b across it. At g = 2, 28.0 MHz splits a line by 1 mT. Vzz is the electric field gradient's principal value of largest size, and η is |Vxx − Vyy|/|Vzz|. In the methods other than HSE06, b and Vzz are from the principal values whose axes lie nearest to HSE06's. An atom's spin is the net spin, in electrons, of all the space that is nearer to it than to any other atom, so a vacancy's is shared among its neighbours. The parts by angular momentum are those within its PAW sphere, which misses much of a diffuse orbital and can take in some of a neighbour's. Places are in Å from the defect's middle. They and the axes are in the Cartesian frame of the primitive cell below. A small v is a vacancy.", "notes": ["In HSE06, DD-PBE0 and PBEsol the spin has clearly less symmetry than the point group given, so the values there are means over unlike nuclei or directions.", "In PBEsol on the mesh a level is partly filled, or a filled one lies above an empty one, so there the state isn't a gapped ground state at this spin.", "Spin lies in the d shell of V. Except in high-spin d⁵ and octahedral d³, the missing orbital term can change its couplings by up to a factor of three, or even their sign."], "structure_in_HSE06": {"in_words": "One F lies between the sites, with 2 Si at 1.87 to 1.88 Å, 1 V at 1.89 Å and 6 C at 2.26 to 2.32 Å. One V lies on a 4-fold site of Si, with 1 F at 1.89 Å and 4 C at 1.99 to 2.03 Å. Those two atoms are 1.89 Å apart.", "atoms_as_element_x_y_z_spin": ["F 0.00 0.89 0.32 0.01", "V 0.00 -0.89 -0.32 1.04", "Si -1.53 1.78 -0.31 0.01", "Si 1.53 1.78 -0.30 0.01", "C 0.00 -2.77 -0.95 0.00", "C -1.67 0.02 -1.02 -0.03", "C 1.67 0.01 -1.02 -0.03", "C 0.00 -0.96 1.70 -0.03", "C -1.60 1.81 1.64 0.00", "C 1.60 1.81 1.64 0.00", "C 0.00 2.75 -0.99 0.00", "Si 0.00 2.67 2.22 0.00", "Si 1.55 0.00 2.23 0.00", "Si -1.55 0.00 2.23 0.00"]}, "spin_on_all_atoms_by_element": {"HSE06": {"C": -0.1, "F": 0.01, "Si": 0.06, "V": 1.04}, "DD-PBE0": {"C": -0.07, "F": 0.01, "Si": 0.07, "V": 0.99}, "r²SCAN": {"C": -0.07, "F": 0.01, "Si": 0.07, "V": 0.99}, "PBEsol": {"C": -0.02, "F": 0.01, "Si": 0.1, "V": 0.9}, "PBEsol on the mesh": {"C": -0.02, "F": 0.02, "Si": 0.09, "V": 0.91}}, "isotopes": {"⁵¹V": {"I": "7/2", "γ/2π_MHz/T": 11.213, "Q_barn": -0.052, "natural_abundance_percent": 99.75, "tests_on_radicals": {"with pure d spin": {"all_electron_a_in_HSE06_MHz": -278, "VASP's_error_percent": {"HSE06": 1, "PBEsol": 5}}}}, "¹⁹F": {"I": "1/2", "γ/2π_MHz/T": 40.078, "natural_abundance_percent": 100.0, "tests_on_radicals": {"with s-like spin": {"all_electron_a_in_HSE06_MHz": 999, "VASP's_error_percent": {"HSE06": -1, "r²SCAN": 7, "PBEsol": 0}}, "with pure p spin": {"all_electron_a_in_HSE06_MHz": 153, "VASP's_error_percent": {"HSE06": 32, "r²SCAN": 205, "PBEsol": 59}}, "VASP's_error_in_b_in_HSE06_percent": 1}}, "²⁹Si": {"I": "1/2", "γ/2π_MHz/T": -8.465, "natural_abundance_percent": 4.6832, "tests_on_radicals": {"with s-like spin": {"all_electron_a_in_HSE06_MHz": -416, "VASP's_error_percent": {"HSE06": 1, "r²SCAN": -5, "PBEsol": 2}}, "with pure p spin": {"all_electron_a_in_HSE06_MHz": -145, "VASP's_error_percent": {"HSE06": 3, "r²SCAN": -15, "PBEsol": 8}}, "VASP's_error_in_b_in_HSE06_percent": -1}}, "¹³C": {"I": "1/2", "γ/2π_MHz/T": 10.708, "natural_abundance_percent": 1.07, "tests_on_radicals": {"with s-like spin": {"all_electron_a_in_HSE06_MHz": 288, "VASP's_error_percent": {"HSE06": 1, "r²SCAN": 9, "PBEsol": 5}}, "with pure p spin": {"all_electron_a_in_HSE06_MHz": 83.2, "VASP's_error_percent": {"HSE06": 5, "r²SCAN": 40, "PBEsol": 19}}, "VASP's_error_in_b_in_HSE06_percent": 3}}}, "about_the_shells": "No symmetry was imposed on the runs. The approximate point group has those of the crystal's operations that keep the nearby atoms within 0.07 Å (0.2 Å in a flexible network, if its bonds match), and the main spins and their couplings within 15%, in HSE06 or on a mesh if one was run. Spins and tensors are averaged over it, since the supercell and its k-point often have less symmetry than the defect. Where they split like nuclei by more than that, the group found is too low. A shell is the nuclei of one element that lie about as far from the defect's middle and whose principal values match within about 5% of the largest, by symmetry or by chance. Its values are their mean, and its place, neighbours and axis are those of one of them. Only the defect's own atoms, those with the most spin and the most strongly coupled are given, and none that lies nearly as close to the defect's image in the next cell. The values are for one frozen structure, whose spin can be gathered on fewer atoms than ESR finds. A real centre that hops or tunnels between like distortions shows their average, and one on another of the host's sites may differ.", "approximate_point_group": "Cs", "shells": [{"nucleus": "⁵¹V", "count": 1, "role": "the defect's own and the one with the most spin in HSE06", "place_Å": "0.00 -0.89 -0.32", "neighbours": "1 F at 1.89 Å and 4 C at 1.99 to 2.03 Å", "spin_on_each_atom": {"HSE06": 1.038, "DD-PBE0": 0.992, "r²SCAN": 0.986, "PBEsol": 0.898, "PBEsol on the mesh": 0.912}, "spin_in_its_sphere_in_HSE06": {"s": 0.009, "p": 0.001, "d": 1.019}, "isotropic_a_MHz": {"HSE06": -70.1, "DD-PBE0": -68.7, "PBEsol": -65.5, "PBEsol on the mesh": -64.3}, "core's_part_of_a_in_HSE06_MHz": -260, "axial_b_MHz": {"HSE06": -91.3, "DD-PBE0": -88.8, "r²SCAN": -81.0, "PBEsol": -74.5, "PBEsol on the mesh": -64.3}, "principal_values_in_HSE06_MHz": [-253, 23.2, 19.2], "axis_of_b_in_HSE06": "0.00 0.75 -0.66", "quadrupole_coupling_eQVzz/h_MHz": {"HSE06": -12.9, "DD-PBE0": -12.5, "r²SCAN": -12.0, "PBEsol": -10.9, "PBEsol on the mesh": -10.0}, "η_in_HSE06": 0.94}, {"nucleus": "¹⁹F", "count": 1, "role": "the defect's own", "place_Å": "0.00 0.89 0.32", "from_the_nearest_atom_with_the_most_spin_Å": 1.89, "neighbours": "2 Si at 1.87 to 1.88 Å and 1 V at 1.89 Å", "spin_on_each_atom": {"HSE06": 0.011, "DD-PBE0": 0.013, "r²SCAN": 0.013, "PBEsol": 0.015, "PBEsol on the mesh": 0.016}, "spin_in_its_sphere_in_HSE06": {"p": -0.004}, "isotropic_a_MHz": {"HSE06": -6.44, "DD-PBE0": -3.02, "r²SCAN": 3.03, "PBEsol": -2.02, "PBEsol on the mesh": -1.15}, "core's_part_of_a_in_HSE06_MHz": 5.29, "axial_b_MHz": {"HSE06": 8.12, "DD-PBE0": 8.34, "r²SCAN": 6.97, "PBEsol": 7.93, "PBEsol on the mesh": 6.62}, "principal_values_in_HSE06_MHz": [-21.4, 9.8, -7.72]}, {"nucleus": "²⁹Si", "count": 2, "place_Å": "1.53 1.78 -0.30", "from_the_nearest_atom_with_the_most_spin_Å": 3.08, "neighbours": "1 F at 1.88 Å and 4 C at 1.91 to 1.94 Å", "spin_on_each_atom": {"HSE06": 0.009, "DD-PBE0": 0.009, "r²SCAN": 0.011, "PBEsol": 0.011, "PBEsol on the mesh": 0.011}, "spin_in_its_sphere_in_HSE06": {"s": 0.003, "p": 0.005}, "isotropic_a_MHz": {"HSE06": -24.3, "DD-PBE0": -27.4, "r²SCAN": -31.7, "PBEsol": -35.6, "PBEsol on the mesh": -30.9}, "axial_b_MHz": {"HSE06": -1.84, "DD-PBE0": -1.89, "r²SCAN": -1.92, "PBEsol": -1.94, "PBEsol on the mesh": -1.99}, "principal_values_in_HSE06_MHz": [-28.0, -22.7, -22.2], "axis_of_b_in_HSE06": "0.19 0.96 0.22"}, {"nucleus": "²⁹Si", "count": 2, "place_Å": "-1.54 -3.58 -0.31", "from_the_nearest_atom_with_the_most_spin_Å": 3.1, "neighbours": "4 C at 1.85 to 1.90 Å", "spin_on_each_atom": {"HSE06": 0.008, "DD-PBE0": 0.009, "r²SCAN": 0.01, "PBEsol": 0.011, "PBEsol on the mesh": 0.01}, "spin_in_its_sphere_in_HSE06": {"s": 0.003, "p": 0.004}, "isotropic_a_MHz": {"HSE06": -24.6, "DD-PBE0": -26.7, "r²SCAN": -30.0, "PBEsol": -30.9, "PBEsol on the mesh": -25.2}, "axial_b_MHz": {"HSE06": -1.59, "DD-PBE0": -1.65, "r²SCAN": -1.72, "PBEsol": -1.67, "PBEsol on the mesh": -1.57}, "principal_values_in_HSE06_MHz": [-27.8, -23.3, -22.8], "axis_of_b_in_HSE06": "0.70 0.51 -0.50"}, {"nucleus": "¹³C", "count": 3, "place_Å": "0.00 -0.96 1.70", "from_the_nearest_atom_with_the_most_spin_Å": 2.03, "neighbours": "3 Si at 1.83 to 1.90 Å and 1 V at 2.03 Å", "spin_on_each_atom": {"HSE06": -0.031, "DD-PBE0": -0.022, "r²SCAN": -0.023, "PBEsol": -0.012, "PBEsol on the mesh": -0.012}, "spin_in_its_sphere_in_HSE06": {"s": -0.004, "p": -0.025}, "isotropic_a_MHz": {"HSE06": -19.9, "DD-PBE0": -16.7, "r²SCAN": -16.6, "PBEsol": -13.2, "PBEsol on the mesh": -13.7}, "core's_part_of_a_in_HSE06_MHz": 4.89, "axial_b_MHz": {"HSE06": -1.74, "DD-PBE0": -1.2, "r²SCAN": -1.3, "PBEsol": -0.64, "PBEsol on the mesh": -0.64}, "principal_values_in_HSE06_MHz": [-23.4, -19.2, -17.1], "axis_of_b_in_HSE06": "0.00 -0.01 1.00"}, {"nucleus": "¹³C", "count": 1, "place_Å": "0.00 -2.77 -0.95", "from_the_nearest_atom_with_the_most_spin_Å": 1.99, "neighbours": "3 Si at 1.85 to 1.87 Å and 1 V at 1.99 Å", "spin_on_each_atom": {"HSE06": -0.002, "DD-PBE0": 0.002, "r²SCAN": 0.001, "PBEsol": 0.009, "PBEsol on the mesh": 0.007}, "spin_in_its_sphere_in_HSE06": {"s": -0.003, "p": -0.013}, "isotropic_a_MHz": {"HSE06": -16.3, "DD-PBE0": -14.9, "r²SCAN": -13.9, "PBEsol": -13.4, "PBEsol on the mesh": -13.4}, "core's_part_of_a_in_HSE06_MHz": 2.3, "axial_b_MHz": {"HSE06": -1.29, "DD-PBE0": -1.35, "r²SCAN": -1.41, "PBEsol": -1.39, "PBEsol on the mesh": -1.31}, "principal_values_in_HSE06_MHz": [-18.9, -15.6, -14.4], "axis_of_b_in_HSE06": "0.00 -0.17 0.98"}, {"nucleus": "²⁹Si", "count": 2, "place_Å": "-1.56 -0.01 -2.86", "from_the_nearest_atom_with_the_most_spin_Å": 3.11, "neighbours": "4 C at 1.84 to 1.89 Å", "spin_on_each_atom": {"HSE06": 0.004, "DD-PBE0": 0.004, "r²SCAN": 0.005, "PBEsol": 0.005, "PBEsol on the mesh": 0.005}, "spin_in_its_sphere_in_HSE06": {"s": 0.002, "p": 0.003}, "isotropic_a_MHz": {"HSE06": -16.8, "DD-PBE0": -18.0, "r²SCAN": -20.3, "PBEsol": -21.8, "PBEsol on the mesh": -20.7}, "axial_b_MHz": {"HSE06": -1.0, "DD-PBE0": -0.97, "r²SCAN": -0.96, "PBEsol": -0.85, "PBEsol on the mesh": -0.86}, "principal_values_in_HSE06_MHz": [-18.8, -16.0, -15.6], "axis_of_b_in_HSE06": "0.10 -0.23 0.97"}, {"nucleus": "²⁹Si", "count": 2, "place_Å": "1.55 0.00 2.23", "from_the_nearest_atom_with_the_most_spin_Å": 3.11, "neighbours": "4 C at 1.89 to 1.91 Å", "spin_on_each_atom": {"HSE06": 0.004, "DD-PBE0": 0.005, "r²SCAN": 0.005, "PBEsol": 0.007, "PBEsol on the mesh": 0.007}, "spin_in_its_sphere_in_HSE06": {"s": 0.001, "p": 0.002}, "isotropic_a_MHz": {"HSE06": -7.19, "DD-PBE0": -5.95, "r²SCAN": -6.53, "PBEsol": -3.16, "PBEsol on the mesh": -4.12}, "axial_b_MHz": {"HSE06": -0.81, "DD-PBE0": -0.81, "r²SCAN": -0.83, "PBEsol": -0.78, "PBEsol on the mesh": -0.72}, "principal_values_in_HSE06_MHz": [-8.81, -6.71, -6.06], "axis_of_b_in_HSE06": "0.66 0.71 0.25"}], "agreement_between_methods": {"about": "Each is against HSE06. The overlap is 1 − Σ|s − s′|/Σ(|s| + |s′|) over all atoms, and is 1 where their spins are the same. The counts and the mean are over the shells above that have a principal value of 5 MHz or more in HSE06, and the mean is of the changes' sizes, in the principal value whose axis lies nearest to that of HSE06's largest.", "DD-PBE0": {"overlap_of_the_atoms'_spins": 0.96, "shells_with_the_same_sign_of_a": "8 of 8", "same_strongest_shell": true, "mean_change_in_the_largest_principal_value_percent": 10}, "r²SCAN": {"overlap_of_the_atoms'_spins": 0.95, "shells_with_the_same_sign_of_a": "7 of 8", "same_strongest_shell": true, "mean_change_in_the_largest_principal_value_percent": 19}, "PBEsol": {"overlap_of_the_atoms'_spins": 0.88, "shells_with_the_same_sign_of_a": "8 of 8", "same_strongest_shell": true, "mean_change_in_the_largest_principal_value_percent": 29}}, "host_crystal": {"space_group": "P6_3mc", "primitive_cell_Å": ["3.0779 0.0000 0.0000", "-1.5390 2.6655 0.0000", "0.0000 0.0000 10.0772"], "supercell_matrix": [[0, 4, 0], [2, -1, -1], [-5, -2, 0]], "nearest_image_Å": 12.3}, "run_times": ["a rough start in PBEsol or PBEsol+U, an HSE06 relaxation, and the couplings in HSE06 and then in the three other methods, and in PBEsol on a mesh, in VASP (161 atoms): 5,985 s on 16 vCPUs (AMD EPYC)."]}